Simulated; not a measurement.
{"formula": "AgAlTeSe", "space_group": "Cc", "property": "electronic permittivity and Born charges", "method": {"name": "HSE06 perturbation theory, with the ions held, on the structure from r²SCAN+rVV10", "program": "dft", "known_error": "In our tests of HSE06 on 19 crystals without moments, the electronic permittivity was typically 2% from the measured one, and at worst 35% too low."}, "notes": ["Those differ slightly, which adds to the error of any difference between the runs, and can by itself fail a check.", "The indices and the reflectance, at normal incidence, hold well below the gap and above the vibrations, and the polarisability is by Clausius and Mossotti's relation. A single permittivity is a mean over directions, and the single index and the reflectance follow from the mean electronic permittivity. The principal indices are listed lowest first, and the birefringence is their spread.", "Tensors have x along a and y in the plane of a and b, and a Born tensor is that of the atom at its site's listed position, with a row for each direction of the field.", "The structure's stability wasn't tested in HSE06.", "The values leave out spin–orbit coupling.", "The remaining notes are on the crystal's structure and ground state.", "r²SCAN+rVV10 puts Cu's and Ag's filled d levels too high, so such a compound's gap is typically 0.6 to 1.1 eV too narrow, and can close."], "structure": {"cell": {"a": 8.705, "b": 8.71, "c": 7.09, "beta": 126.13}, "sites": [["Ag", "4a", 0, 0.1357, 0], ["Al", "4a", 0.023, 0.3859, 0.4986], ["Te", "4a", 0.1528, 0.1362, 0.7495], ["Se", "4a", 0.1247, 0.3927, 0.2487]], "relaxed_in": "r²SCAN+rVV10", "starting_structure": "a calculated one from the Open Quantum Materials Database"}, "values": {"electronic_permittivity": 6.57, "refractive_index": 2.56, "principal_refractive_indices": [2.529, 2.578, 2.585], "birefringence": 0.055, "reflectance_below_the_gap": 0.193, "electronic_polarisability_Å3_per_formula_unit": 16.8, "electronic_permittivity_tensor": [[6.64, 0, 0.1], [0, 6.65, 0], [0.1, 0, 6.44]], "born_charges_e": [{"site": "Ag", "mean": 1.11, "tensor": [[1.21, 0.04, 0.06], [-0.04, 1.2, 0.05], [0.04, 0.02, 0.93]]}, {"site": "Al", "mean": 2.53, "tensor": [[2.49, -0.18, 0], [0.19, 2.5, -0.03], [0.03, -0.02, 2.62]]}, {"site": "Te", "mean": -1.6, "tensor": [[-1.66, 0.19, -0.48], [0.13, -1.65, 0.38], [-0.42, 0.29, -1.5]]}, {"site": "Se", "mean": -2.05, "tensor": [[-2.04, -0.1, 0.42], [-0.21, -2.04, 0.54], [0.35, 0.47, -2.06]]}]}, "ground_state": {"method": "r²SCAN+rVV10", "program": "dft", "energy_above_hull_meV_per_atom": 25, "magnetic_order": "none"}, "notes_on_the_results": {"notes": ["The field's first k-mesh was too coarse, so HSE06's response is from a finer one."]}, "run_times": {"this_property": ["HSE06 single point (8 atoms, 24 k-points): 10 s on 16 vCPUs (AMD EPYC).", "HSE06 DFPT permittivity and Born charges with their ground state (8 atoms, 24 k-points): 13 min on 16 vCPUs (AMD EPYC).", "r²SCAN DFPT permittivity and Born charges with their ground state (8 atoms, 24 k-points): 2.4 min on 4 vCPUs (AMD EPYC).", "r²SCAN DFPT permittivity and Born charges with their ground state (8 atoms, 75 k-points, 6×6×6 k-mesh for the density and further k-points of its own for the field's response): 1.9 min on 16 vCPUs (AMD EPYC).", "HSE06 DFPT permittivity and Born charges with their ground state (8 atoms, 75 k-points, further k-points of its own for the field's response): 9.1 min on 32 vCPUs (Intel Xeon).", "Together these used 9.1 vCPU-hours."]}}